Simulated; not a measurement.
{"stack_from_the_bottom_up": "Cu(111) | B20 RhSi(001)", "subject": "The electrical resistance and the adhesion of a clean, sharp join of two conductors, as at the floor of a via in a chip's wiring.", "series": ["Sharp joins with Cu(111) (what changes is the other conductor, and with it the match of the lattices)", "Sharp joins with B20 RhSi(001) (what changes is the other conductor, and with it the match of the lattices)"], "method": {"structure": "Plane-wave PAW r²SCAN in our DFT code, at 0 K, with a smooth cutoff centred on 450 eV and no spin–orbit coupling. The slab has 155 atoms and 85 Å², with vacuum beyond it and a dipole correction. Its crystals share one plane lattice, at which each bulk was relaxed along the normal. Each lead's outer planes keep that bulk's spacing, and the upper ones move as one block. The rest was relaxed with 10 k-points in the plane and 0.2 eV of Gaussian smearing, without spin.", "search": "The learned potentials PET-MAD-XS and PET-MAD proposed forms, in 360 relaxations and short anneals. Those varied each crystal's translation and twin, and the number of each lead's atoms at its face (by whole formula units), which come from or go to its bulk. 2 of 2 independent searches ended within 0.01 J/m² of PET-MAD's lowest. r²SCAN relaxed 7 forms, and the lowest that kept both leads' crystals whole is given. The faces, their terminations and orientation, and the repeat were chosen, and not searched. The interfaces were kept sharp, so mixing and reaction weren't tried.", "resistance": "Landauer transmission at zero bias between two semi-infinite perfect crystals, from plane-wave PAW DFT in our DFT code, in r²SCAN, PBEsol and LAK (the meta-GGA of Lebeda, Aschebrock and Kümmel), all on one structure. The junction's potential comes from a slab of 318 atoms, with about 15 Å or more of each crystal, k-points that span 57 Å or more, Fermi–Dirac occupations at 300 K and no search for lower electronic states. Each crystal's potential comes from a bulk run of its own. The plane waves fade out smoothly around 450 eV in r²SCAN, 360 eV in PBEsol and 570 eV in LAK. The conductance per area, G, is averaged over the electrons' energies at 300 K, with the atoms at rest, and is summed over 52 inequivalent k-points in r²SCAN, on a fixed mesh of 10×10. With G₁ and G₂ the perfect crystals' ballistic conductances, the specific resistance is 1/G − (1/G₁ + 1/G₂)/2, a formula that takes the arriving electrons' directions to be randomised. 1 fΩ m² is 10⁻¹⁵ Ω m².", "adhesion": "The work of adhesion parts two materials. A bare lead is left with a perfect, pure face, for which any atoms come from or go to its bulk. Each half keeps the stack's plane lattice, and was shaken and relaxed by r²SCAN, with no search for reconstructions. The energies are single points with 24 k-points and 0.15 eV of smearing, extrapolated to none, each with a search for lower electronic states, which tries other magnetic orders in r²SCAN only. PBEsol and RPBE use r²SCAN's structures, scaled evenly to their own mean volume of the two leads."}, "checks_and_errors": {"resistance": "This method missed its lab check. On sharp joins of 27 pairs of elemental metals, the main method differed from the resistances measured in cold, mostly sputtered multilayers by a factor of 1.8 on average, with 16 too high, and several off by over threefold. A magnet counted by a quarter of the sum of its two spins' resistances. Without the 4 pairs that mix most in those samples the mean factor was 1.6. Where two pairs' measurements differ by over 75%, it ordered them rightly 83% of the time. Through a layer of h-BN it was many orders of magnitude under the one measurement, whose transferred sheet may not have been in clean contact. We found no usable measurement for a conducting liner, a residue or a compound's join. As a second code, SIESTA with TBtrans repeated 88 of our smaller junctions in PBEsol, on the same structures and by the same formula. Of those, 53 had a liner or residue, and 81 were drawn at random. It gave no result on 2 more. It hadn't finished 2 more. Our DFT code's whole resistance differed from SIESTA's by a median 1.9%, and by at most 17%.", "adhesion": "Works of adhesion missed our lab check, on 12 similar pairs, nearly all with Cu. Clean cells at 0 K differed from the measurements, most of which were made hot, by 99% of their size on average (10 too high).", "our_tests_of_these_stacks": "In 12 stacks, longer leads with refined k-points moved the resistance by under 4%, but by 9% through graphene. In eight, denser k-points moved the work by under 1%. Relaxing 4 Å more of each lead moved the work by up to 3%, and the resistance by up to 4% in six joins and by 5, 9 and 21% through three crystalline films. In 12 joins drawn at random, a search of twice the effort from another seed found a form over 0.01 J/m² lower once, by 0.02 J/m². Another orientation can change both values far more. ", "limits": "A real join is often rough, mixed or contaminated. A small repeat has no widely spaced misfit dislocations, and fixes the crystals' orientation and strain."}, "layers_in_r²SCAN": {"lower Cu": {"crystal": "fcc", "surface_cells": 15, "principal_strains_in_the_plane_percent": [2.4, 0.4], "strain_along_the_normal_percent": -1.0}, "upper RhSi": {"crystal": "B20", "surface_cells": 4, "principal_strains_in_the_plane_percent": [-0.4, -2.3], "strain_along_the_normal_percent": 1.5, "least_angle_between_its_closest_rows_and_those_of_the_crystal_below_deg": 6}, "atoms_added_to_the_lower_and_the_upper_lead's_perfect_face": [0, 0]}, "resistance": {"by_method": {"r²SCAN": {"specific_resistance_fOhm_m2": 15.0, "conductance_per_fOhm_m2": 0.04757, "perfect_crystal's_ballistic_conductance_per_fOhm_m2": {"lower Cu": 1.11, "upper RhSi": 0.0896}, "percent_of_channels_reflected": {"lower Cu": 95.7, "upper RhSi": 46.9}, "percent_that_must_reflect_for_want_of_a_channel_at_the_same_wavevector_of_this_cell": {"lower Cu": 92.0, "upper RhSi": 0.0}, "change_in_the_resistance_on_every_other_k_point_percent": -1.5}, "PBEsol": {"specific_resistance_fOhm_m2": 14.5, "conductance_per_fOhm_m2": 0.04901, "perfect_crystal's_ballistic_conductance_per_fOhm_m2": {"lower Cu": 1.11, "upper RhSi": 0.0919}, "percent_of_channels_reflected": {"lower Cu": 95.6, "upper RhSi": 46.7}, "percent_that_must_reflect_for_want_of_a_channel_at_the_same_wavevector_of_this_cell": {"lower Cu": 92.0, "upper RhSi": 0.0}, "change_in_the_resistance_on_every_other_k_point_percent": -0.9}, "LAK": {"specific_resistance_fOhm_m2": 15.2, "conductance_per_fOhm_m2": 0.04691, "perfect_crystal's_ballistic_conductance_per_fOhm_m2": {"lower Cu": 1.11, "upper RhSi": 0.0885}, "percent_of_channels_reflected": {"lower Cu": 95.8, "upper RhSi": 47.0}, "percent_that_must_reflect_for_want_of_a_channel_at_the_same_wavevector_of_this_cell": {"lower Cu": 92.0, "upper RhSi": 0.0}, "change_in_the_resistance_on_every_other_k_point_percent": -2.2}}, "range_across_methods_as_percent_of_their_mean": 4.7, "what_it_adds_to_a_via_of_10_by_10_nm_in_r²SCAN_ohm": 150, "specific_resistance_if_the_join_scattered_every_electron_at_random_from_r²SCAN's_leads_fOhm_m2": 6.03}, "adhesion": {"lower Cu | upper RhSi": {"work_of_adhesion_J_m2": {"r²SCAN": 2.25, "PBEsol": 2.47, "RPBE": 1.6}, "work_functions_of_the_parted_faces_in_r²SCAN_eV": {"lower half": 4.79, "upper half": 4.53}}}, "bonds_and_charges_in_r²SCAN": {"lower Cu | upper RhSi": {"spacing_of_the_two_first_layers_A": 2.01, "their_ranges_of_heights_A": [0.62, 0.12], "pairs_of_the_two_materials": {"Cu-Si": {"shortest_A": 2.29, "within_2.92_A": {"per_nm2": 17.6, "mean_A": 2.56}}, "Cu-Rh": {"shortest_A": 2.38, "within_3.29_A": {"per_nm2": 25.8, "mean_A": 2.81}}}, "atoms_at_the_interface": {"lower Cu": {"Cu": {"atoms": 15, "mean_bader_charge_e": 0.02}}, "upper RhSi": {"Rh": {"atoms": 4, "mean_bader_charge_e": -0.91}, "Si": {"atoms": 4, "mean_bader_charge_e": 0.7}}}}, "the leads' deeper relaxed planes": {"lower Cu": {"Cu": {"atoms": 30, "mean_bader_charge_e": 0.0}}, "upper RhSi": {"Rh": {"atoms": 16, "mean_bader_charge_e": -0.83}, "Si": {"atoms": 16, "mean_bader_charge_e": 0.86}}}, "net_bader_charge_e_per_nm2": {"lower Cu": 0.4, "upper RhSi": -0.4}}, "notes": ["In r²SCAN, PBEsol and LAK: a crystal has few channels. "], "structure": {"about": "The relaxed slab. Its first 30 atoms and its next 32 are perfect crystal, which the lower and the upper lead continue.", "cell_A": [[9.2409, 0.0, 0.0], [0.1753, 9.2376, 0.0], [0.0, 0.0, 34.0]], "atoms_A": [["Cu", 7.636, 5.684, 8.544], ["Cu", 8.299, 8.147, 8.544], ["Cu", 8.787, 1.373, 8.544], ["Cu", 0.209, 3.836, 8.544], ["Cu", 0.871, 6.3, 8.544], ["Cu", 1.534, 8.763, 8.544], ["Cu", 2.022, 1.989, 8.544], ["Cu", 2.684, 4.452, 8.544], ["Cu", 3.347, 6.916, 8.544], ["Cu", 3.835, 0.141, 8.544], ["Cu", 4.498, 2.605, 8.544], ["Cu", 5.16, 5.068, 8.544], ["Cu", 5.823, 7.531, 8.544], ["Cu", 6.311, 0.757, 8.544], ["Cu", 6.974, 3.221, 8.544], ["Cu", 7.235, 7.105, 6.5], ["Cu", 7.723, 0.331, 6.5], ["Cu", 8.386, 2.794, 6.5], ["Cu", 9.048, 5.257, 6.5], ["Cu", 0.47, 7.721, 6.5], ["Cu", 0.958, 0.946, 6.5], ["Cu", 1.621, 3.41, 6.5], ["Cu", 2.283, 5.873, 6.5], ["Cu", 2.946, 8.337, 6.5], ["Cu", 3.434, 1.562, 6.5], ["Cu", 4.096, 4.026, 6.5], ["Cu", 4.759, 6.489, 6.5], ["Cu", 5.422, 8.952, 6.5], ["Cu", 5.91, 2.178, 6.5], ["Cu", 6.572, 4.641, 6.5], ["Rh", 0.698, 2.386, 23.761], ["Rh", 0.785, 7.005, 23.761], ["Rh", 5.318, 2.386, 23.761], ["Rh", 5.406, 7.005, 23.761], ["Si", 1.615, 4.719, 23.795], ["Si", 1.527, 0.1, 23.795], ["Si", 6.235, 4.719, 23.795], ["Si", 6.148, 0.1, 23.795], ["Si", 7.639, 2.418, 24.663], ["Si", 7.727, 7.037, 24.663], ["Si", 3.019, 2.418, 24.663], ["Si", 3.106, 7.037, 24.663], ["Rh", 8.562, 4.694, 24.689], ["Rh", 8.474, 0.075, 24.689], ["Rh", 3.941, 4.694, 24.689], ["Rh", 3.854, 0.075, 24.689], ["Rh", 1.646, 5.604, 26.138], ["Rh", 1.559, 0.985, 26.138], ["Rh", 6.267, 5.604, 26.138], ["Rh", 6.179, 0.985, 26.138], ["Si", 0.729, 3.271, 26.172], ["Si", 0.817, 7.89, 26.172], ["Si", 5.349, 3.271, 26.172], ["Si", 5.437, 7.89, 26.172], ["Si", 8.566, 5.572, 27.04], ["Si", 8.479, 0.953, 27.04], ["Si", 3.946, 5.572, 27.04], ["Si", 3.858, 0.953, 27.04], ["Rh", 7.644, 3.296, 27.066], ["Rh", 7.731, 7.914, 27.066], ["Rh", 3.023, 3.296, 27.066], ["Rh", 3.111, 7.914, 27.066], ["Cu", 8.828, 1.556, 14.923], ["Cu", 0.284, 4.042, 14.621], ["Cu", 0.906, 6.504, 14.513], ["Cu", 1.636, 8.859, 14.604], ["Cu", 2.074, 2.14, 14.606], ["Cu", 2.789, 4.479, 14.706], ["Cu", 3.473, 6.902, 14.98], ["Cu", 3.926, 0.124, 15.008], ["Cu", 4.55, 2.528, 14.732], ["Cu", 5.19, 4.997, 14.573], ["Cu", 5.943, 7.52, 14.602], ["Cu", 6.425, 0.741, 14.389], ["Cu", 7.009, 3.28, 14.861], ["Cu", 7.751, 5.757, 14.634], ["Cu", 8.385, 8.279, 14.791], ["Cu", 8.433, 2.863, 12.716], ["Cu", 9.118, 5.348, 12.563], ["Cu", 0.543, 7.84, 12.567], ["Cu", 1.023, 1.042, 12.64], ["Cu", 1.683, 3.488, 12.585], ["Cu", 2.388, 5.916, 12.67], ["Cu", 3.057, 8.34, 12.711], ["Cu", 3.509, 1.548, 12.684], ["Cu", 4.134, 4.013, 12.628], ["Cu", 4.809, 6.512, 12.647], ["Cu", 5.455, 8.963, 12.577], ["Cu", 5.971, 2.275, 12.61], ["Cu", 6.667, 4.698, 12.631], ["Cu", 7.343, 7.198, 12.617], ["Cu", 7.864, 0.397, 12.579], ["Cu", 8.047, 4.262, 10.579], ["Cu", 8.711, 6.744, 10.556], ["Cu", 9.385, 9.21, 10.55], ["Cu", 0.604, 2.423, 10.595], ["Cu", 1.293, 4.889, 10.572], ["Cu", 1.961, 7.334, 10.601], ["Cu", 2.438, 0.55, 10.612], ["Cu", 3.091, 3.005, 10.579], ["Cu", 3.76, 5.481, 10.595], ["Cu", 4.41, 7.945, 10.574], ["Cu", 4.901, 1.19, 10.593], ["Cu", 5.568, 3.662, 10.582], ["Cu", 6.237, 6.122, 10.596], ["Cu", 6.902, 8.588, 10.573], ["Cu", 7.384, 1.82, 10.588], ["Rh", 1.595, 5.546, 16.701], ["Rh", 1.532, 0.935, 16.757], ["Rh", 6.262, 5.698, 16.71], ["Rh", 6.113, 1.075, 16.724], ["Si", 0.757, 3.221, 16.708], ["Si", 0.787, 7.878, 16.641], ["Si", 5.374, 3.439, 16.728], ["Si", 5.386, 8.017, 16.765], ["Si", 8.557, 5.58, 17.452], ["Si", 8.463, 0.953, 17.448], ["Si", 3.93, 5.571, 17.378], ["Si", 3.84, 0.953, 17.498], ["Rh", 7.679, 3.326, 17.574], ["Rh", 7.731, 7.958, 17.569], ["Rh", 3.065, 3.301, 17.562], ["Rh", 3.108, 7.905, 17.586], ["Rh", 0.702, 2.373, 19.038], ["Rh", 0.774, 6.981, 19.006], ["Rh", 5.317, 2.414, 19.042], ["Rh", 5.395, 7.003, 19.024], ["Si", 1.626, 4.692, 19.037], ["Si", 1.524, 0.07, 19.059], ["Si", 6.249, 4.729, 19.044], ["Si", 6.153, 0.115, 19.039], ["Si", 7.64, 2.411, 19.897], ["Si", 7.723, 7.028, 19.888], ["Si", 3.02, 2.413, 19.902], ["Si", 3.099, 7.017, 19.896], ["Rh", 8.574, 4.685, 19.947], ["Rh", 8.482, 0.062, 19.947], ["Rh", 3.95, 4.692, 19.953], ["Rh", 3.867, 0.066, 19.945], ["Rh", 1.647, 5.589, 21.401], ["Rh", 1.562, 0.965, 21.401], ["Rh", 6.27, 5.593, 21.403], ["Rh", 6.179, 0.972, 21.402], ["Si", 0.734, 3.259, 21.421], ["Si", 0.818, 7.873, 21.415], ["Si", 5.355, 3.267, 21.423], ["Si", 5.442, 7.88, 21.42], ["Si", 8.567, 5.556, 22.285], ["Si", 8.479, 0.937, 22.285], ["Si", 3.946, 5.557, 22.285], ["Si", 3.859, 0.937, 22.288], ["Rh", 7.65, 3.278, 22.305], ["Rh", 7.736, 7.897, 22.305], ["Rh", 3.028, 3.278, 22.306], ["Rh", 3.114, 7.896, 22.302]]}, "run_times": ["r²SCAN relaxation of a bulk crystal, in our DFT code (1 atoms): 5 s on 8 vCPUs (AMD EPYC).", "r²SCAN relaxation of a bulk crystal, in our DFT code (8 atoms): 11 s on 16 vCPUs (Intel Xeon).", "r²SCAN relaxation of the bulk crystals on their common plane lattice, in our DFT code (8 atoms): 61 s on 16 vCPUs (AMD EPYC).", "search for the stack's forms with the learned potentials PET-MAD-XS and PET-MAD, 2 runs (155 atoms): 695 to 704 s each on 16 vCPUs (AMD EPYC).", "r²SCAN relaxation of the stack, in our DFT code, 7 runs (153 to 156 atoms): 172 to 314 s each on 32 vCPUs (AMD EPYC, Intel Xeon).", "r²SCAN single point of a strained bulk crystal, in our DFT code (1 atoms): 52 s on 16 vCPUs (AMD EPYC).", "r²SCAN single point, in our DFT code (155 atoms): 61 s on one H100.", "r²SCAN relaxation of one of the parted halves, in our DFT code, 2 runs (75 to 80 atoms): 63 to 65 s each on 16 vCPUs (AMD EPYC).", "r²SCAN single point, in our DFT code, 2 runs (75 to 80 atoms): 557 to 1,613 s each on 16 vCPUs (AMD EPYC, Intel Xeon).", "PBEsol relaxation of a bulk crystal, in our DFT code (1 atoms): 5 s on 8 vCPUs (AMD EPYC).", "PBEsol relaxation of a bulk crystal, in our DFT code (8 atoms): 9 s on 16 vCPUs (AMD EPYC).", "PBEsol single point, in our DFT code, 2 runs (75 to 80 atoms): 327 to 406 s each on 16 vCPUs (AMD EPYC).", "RPBE relaxation of a bulk crystal, in our DFT code (1 atoms): 5 s on 8 vCPUs (AMD EPYC).", "RPBE relaxation of a bulk crystal, in our DFT code (8 atoms): 29 s on 16 vCPUs (Intel Xeon).", "RPBE single point, in our DFT code, 2 runs (75 to 80 atoms): 511 to 1,054 s each on 16 vCPUs (Intel Xeon).", "PBEsol single point, in our DFT code (155 atoms): 41 s on one H100.", "RPBE single point, in our DFT code (155 atoms): 41 s on one H100.", "r²SCAN transmission in our DFT code (318 atoms): 195 s on one H100.", "PBEsol transmission in our DFT code (318 atoms): 170 s on one H100.", "LAK transmission in our DFT code (318 atoms): 262 s on one H100."]}